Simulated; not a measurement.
{"formula": "Pt2Ga13", "space_group": "P-1", "property": "electric field gradients and quadrupole couplings", "method": {"name": "r²SCAN", "program": "dft", "known_error": "These runs use's own PAW data, which differ from the ground state's."}, "notes": ["The gradients are for atoms at rest. Vzz is the tensor's principal value of largest size. A coupling is the size of eQVzz/h, for the isotope's tabulated quadrupole moment Q (Stone, IAEA, INDC(NDS)-0833, 2021). A site's number counts its element's sites in the structure's order.", "Spin–orbit coupling is left out, which can move the gradients at and beside Pt. In our tests it moved some heavy elements' by next to nothing, and Bi's in Bi₂Se₃ by over half.", "We haven't compared a gradient at Pt with measurement, so the known error doesn't cover it."], "structure": {"cell": {"a": 5.724, "b": 6.484, "c": 7.766, "alpha": 74.46, "beta": 77.78, "gamma": 87.97}, "sites": [["Pt", "2i", 0.2003, 0.0659, 0.6804], ["Ga", "1a", 0, 0, 0], ["Ga", "2i", 0.0932, 0.1983, 0.359], ["Ga", "2i", 0.1016, 0.6361, 0.3387], ["Ga", "2i", 0.2194, 0.484, 0.0403], ["Ga", "2i", 0.4261, 0.3667, 0.7386], ["Ga", "2i", 0.4354, 0.7658, 0.5792], ["Ga", "2i", 0.4738, 0.8624, 0.9085]], "relaxed_in": "r²SCAN", "starting_structure": "a calculated one from the Alexandria database"}, "values": {"sites": {"Pt": {"Vzz_1e21_V_per_m2": -7.22, "asymmetry": 0.65, "Vzz_axis": "at 45° to its shortest bond (to Ga)"}, "Ga1": {"Vzz_1e21_V_per_m2": -21.4, "asymmetry": 0.37, "isotope": "69Ga", "quadrupole_coupling_size_MHz": 88.6, "highest_NQR_line_MHz": 45.3}, "Ga2": {"Vzz_1e21_V_per_m2": 7.6, "asymmetry": 0.41, "isotope": "69Ga", "quadrupole_coupling_size_MHz": 31.4, "highest_NQR_line_MHz": 16.1}, "Ga3": {"Vzz_1e21_V_per_m2": -7.05, "asymmetry": 0.44, "isotope": "69Ga", "quadrupole_coupling_size_MHz": 29.1, "highest_NQR_line_MHz": 15.0}, "Ga4": {"Vzz_1e21_V_per_m2": -3.76, "asymmetry": 0.43, "isotope": "69Ga", "quadrupole_coupling_size_MHz": 15.5, "highest_NQR_line_MHz": 8.0}, "Ga5": {"Vzz_1e21_V_per_m2": -7.05, "asymmetry": 0.75, "isotope": "69Ga", "quadrupole_coupling_size_MHz": 29.2, "highest_NQR_line_MHz": 15.9}, "Ga6": {"Vzz_1e21_V_per_m2": 9.93, "asymmetry": 0.37, "isotope": "69Ga", "quadrupole_coupling_size_MHz": 41.1, "highest_NQR_line_MHz": 21.0}, "Ga7": {"Vzz_1e21_V_per_m2": 6.03, "asymmetry": 0.51, "isotope": "69Ga", "quadrupole_coupling_size_MHz": 24.9, "highest_NQR_line_MHz": 13.0}}}, "ground_state": {"method": "r²SCAN", "program": "dft", "energy_above_hull_meV_per_atom": 83, "magnetic_order": "none"}, "notes_on_the_results": {"notes": ["By Löwdin's projections in the DFT code, Pt's d orbitals hold 8.93 electrons, and dxy + dx²−y² − (dxz + dyz)/2 − dz² is +0.03, with z along the axis of Vzz. These counts move charge from anions to cations, so they compare only between sites with like neighbours, and to about 0.03 electron. A positive imbalance makes Vzz more positive, but uneven p orbitals, which aren't counted, often outweigh it.", "The gradient at Pt is what is left of large parts that cancel.", "At Ga1, Ga2, Ga3, Ga4, Ga5, Ga6 and Ga7, a coarser mesh of k-points may change the gradient by up to a quarter, or by 0.04 × 10²¹ V/m² where it is small."]}, "run_times": {"this_property": ["r²SCAN single point with electric field gradients (15 atoms, 770 k-points): 40 s on 16 vCPUs (Intel Xeon).", "r²SCAN single point with electric field gradients on a coarser k-mesh as a check (15 atoms, 384 k-points): 64 s on 16 vCPUs (Intel Xeon).", "r²SCAN single point (15 atoms, 384 k-points): 91 s on 16 vCPUs (Intel Xeon).", "Together these used 52 vCPU-minutes."]}}